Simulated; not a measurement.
{"film": "amorphous InGaZnO₄ of low density (5.53 g/cm³)", "defect": "one H in an oxygen vacancy", "method": "Plane-wave PAW DFT in VASP 6.6.1, with the potentials In_d, Ga_d_GW, Zn, O and H, at 450 eV, in a periodic amorphous cell of about 72 metal atoms, made self-consistent at the one k-point (¼, ¼, ¼). Each run begins with a rough one in PBEsol, which in a charged cell gives a BRMIX warning, as it starts from neutral atoms. Every run is a single point at a structure that r²SCAN relaxed in our DFT code, in a cell that a learned potential had quenched. A defect's structure is a minimum from a search about one site. It needn't be the lowest there, nor its charge the stable one. The cell has one defect for about 100 O, and a uniform background cancels any charge. Its O are matched to the perfect film's by the least movement, which also names any vacant site, and a distance from the defect is from the nearest of that site and its H. r²SCAN and LAK are meta-GGAs, and HSE06 is a screened hybrid. A shift is a core electron's binding energy, as XPS sees it, less its element's mean in the perfect cell. An initial-state shift has no hole, and is that of the depth of r²SCAN's 1s level, for the metals too. A shift with the hole comes from the cost in total energy of taking an electron from one atom's O 1s, In 3d, Ga 2p or Zn 2p shell and out of the cell, while the valence electrons relax, without spin, and the atoms and the other core electrons are held. That cost less the 1s level's depth is set against its mean over eight O, or two atoms of that metal, drawn at random from the perfect cell, and the difference is added to the initial-state shift. A defect's cell is aligned with the perfect one on the levels of the half of the atoms that lie furthest from the defect. The atoms described are any hydroxyl's O, the nearest metal to any H on metal and, where electrons are trapped, the nearby metal or pair of metals whose spheres gain most s electrons in r²SCAN. Beside an H, those must also match the metals that hold the electrons in our DFT code. If that leaves no O or no metal, the most changed one is added, which is that within 4 Å whose 1s level the defect moves most, up or down. In, Ga and Zn count as bonded to O within 2.65, 2.35 and 2.5 Å, and to H within 2.45, 2.2 and 2.25, and H to O within 1.3.", "film's_making": "The film is modelled by 8 cubic, periodic and stoichiometric cells of 168 atoms, with no surface and no hydrogen of their own. A learned potential cooled each from a melt, at 10 K/ps from 1,900 to 700 K, in a swollen box that it then released, which left it less dense, with wider voids. r²SCAN relaxed the cells to zero pressure, though a cube keeps a shear stress of about 1 GPa, and aged them: it put a vacancy (neutral, and +2) or a proton at each O, or a hydride beside each metal atom, relaxed, undid that and relaxed again, and kept any form that was over 0.04 eV lower with no O–O or metal–metal bond. A wider search can still find lower ones. A sputtered or ALD film isn't made so, and its structure may differ.", "known_errors": "An initial-state shift can have the wrong sign beside a defect: in our first 450 or so defects, r²SCAN's hole added 0.4 to 1.0 eV at a hydroxyl, and took 0.3 to 1.0 eV from a metal with trapped electrons, 0.2 ± 0.1 from a hydride's metal and 0.1 ± 0.2 from an O beside a vacancy. Beside a charged defect that was alone, with no free carriers, the shifts would be roughly 0.2 eV higher for each positive charge and lower for each negative one, which can be 100% of them, and that isn't added. The few drawn atoms leave the zero of the shifts with a hole unsure by about 0.04 eV, or 8% of a shift of 0.5 eV. In five defects' cells, a cutoff of 600 eV or four k-points moved r²SCAN's shifts by at most 0.01 eV, or 2% of their mean size. Between gases, such shifts were within about 5% of those of PySCF with all electrons, though each metal had only two or three gases. No larger cell was tried, and no second code has repeated a film.", "lab_check": "Against hydroxyls' measured O 1s shifts in eight crystalline hydroxides and oxyhydroxides, r²SCAN's were 14% (0.16 eV) off on average, mostly too small, which passes our bar of 25%. LAK's and HSE06's were 12% off. In amorphous InGaZnO₄, ZnGa₂O₄ and ZnAl₂O₄, seven separations of O 1s from a metal's line, less the same in that metal's own oxide, were 92% (0.23 eV) off in r²SCAN, which misses that bar, though the sources themselves scatter by 0.1 to 0.3 eV. The shifts of metal–metal bonds in GaSe and InSe had the right sign and were 33% too small, but are too few for a test. No shift at a vacancy or a hydride was checked.", "series": "XPS shifts: single H atoms in oxygen vacancies in amorphous InGaZnO₄ of low density (5.53 g/cm³)", "cell": {"name": "cell 7, site 136", "atoms_with_no_defect": "In24 Ga24 Zn24 O96", "side_Å": 13.14, "film's_density_g/cm³": 5.53}, "charge": "+1", "hydrogen_is": "H on metal", "metals_about_the_vacant_site_in_the_perfect_film": "InGaZn", "atoms_within_4_Å_of_the_defect_or_described_below,_by_their_numbers_in_this_cell,_xyz_in_Å": "the vacant site: 0.28 -0.07 -0.17; H 167: 0.00 0.00 0.00; Zn 57: 0.55 0.87 1.50; In 4: -1.59 -0.83 -0.63; O 156: 0.47 2.42 -0.75; Ga 31: 1.63 1.47 -1.88; O 154: -0.85 0.11 2.59; O 109: 0.89 0.09 -2.89; O 130: -0.62 -2.72 -0.27; O 99: -2.58 1.19 -0.32; O 162: 2.42 0.24 2.10; Zn 62: -1.03 -2.00 2.26; O 83: -2.57 -1.48 1.18; O 152: 3.16 0.99 -1.08; Zn 67: -1.49 2.73 -0.92; In 16: 1.24 -3.33 -0.89; Zn 54: 3.70 0.14 0.58; In 6: -2.96 0.49 1.92; O 102: 1.40 2.65 1.93; O 128: 2.45 -2.42 -2.20; O 108: 0.80 -2.39 2.91; Ga 32: 1.45 3.59 0.26; O 148: -3.33 -1.35 -1.57; Ga 41: 1.82 -1.35 -3.61", "about_this_form": ["The film doesn't go back once this defect is undone, so its changes include a lasting rearrangement."], "atoms": [{"line": "O 1s of atom 156", "is": "the most changed O within 4 Å", "neighbours_(and_how_many_O_each_metal_has)": "Ga at 1.84 Å (4 O), Ga at 1.88 Å (4 O), Zn at 1.99 Å (4 O)", "from_the_defect_Å": 2.56, "in_the_perfect_film": "Ga at 1.82 Å (4 O), Ga at 1.89 Å (4 O), Zn at 1.97 Å (4 O)", "moved_from_there_Å": 0.33, "initial-state_shift_in_r²SCAN_eV": 0.93, "of_which_the_change_from_the_perfect_film_eV": 0.4, "shift_with_the_hole_eV": {"r²SCAN": 1.11, "LAK": 1.12, "HSE06": 1.15}}, {"line": "Zn 2p of atom 57", "is": "the nearest metal to an H on metal", "neighbours": "O at 1.93, 2.02 and 2.06 Å; H at 1.82 Å; nearest metal Ga at 3.10 Å", "from_the_defect_Å": 1.82, "in_the_perfect_film": "O at 1.93, 1.96, 2.00 and 2.07 Å; nearest metal Zn at 3.00 Å", "moved_from_there_Å": 0.07, "initial-state_shift_in_r²SCAN_eV": 1.03, "of_which_the_change_from_the_perfect_film_eV": 0.75, "shift_with_the_hole_eV": {"r²SCAN": 0.73, "LAK": 0.75, "HSE06": 0.76}}], "other_atoms_within_4_Å": {"columns": "the atom (and its neighbours), its distance from the defect in Å, its initial-state shift in r²SCAN, and the change in that from the perfect film, in eV", "rows": ["In 4 (4 O and 1 H, was 5 O) 1.90 0.27 0.21", "Ga 31 (4 O) 2.66 0.28 0.23", "O 154 (InZn3) 2.73 0.02 0.07", "O 109 (Ga3) 2.79 0.40 0.00", "O 130 (In3) 2.79 0.01 0.09", "O 99 (In2GaZn) 2.86 0.29 0.01", "O 162 (GaZn3) 3.14 0.85 0.28", "Zn 62 (4 O) 3.19 0.12 0.04", "O 83 (In3Zn) 3.19 -0.39 -0.12", "O 152 (InGaZn) 3.20 0.04 0.12", "Zn 67 (4 O) 3.24 0.26 0.13", "In 16 (4 O) 3.47 0.09 -0.15", "Zn 54 (4 O) 3.50 0.14 0.01", "In 6 (6 O) 3.56 -0.25 -0.02", "O 102 (GaZn3) 3.57 0.69 0.18", "O 128 (InGaZn) 3.79 -0.17 -0.16", "O 108 (Ga2Zn) 3.85 0.30 0.09", "Ga 32 (4 O) 3.87 0.44 0.30", "O 148 (In2Zn) 3.93 -0.71 -0.12", "Ga 41 (4 O) 3.98 -0.25 -0.10"]}, "initial-state_shifts_in_r²SCAN_of_the_cell's_95_O": {"mean_change_from_the_perfect_film_of_the_12_within_4_Å_eV": 0.07, "greatest_eV": {"here": 0.93, "at_the_same_sites_in_the_perfect_film": 0.65}, "number_over_+0.8_eV": {"here": 5, "at_the_same_sites_in_the_perfect_film": 0}}, "rough_addition_to_the_shifts_beside_the_defect_if_it_were_alone,_with_no_background_or_free_carriers,_as_a_point_charge_in_the_film's_calculated_static_permittivity_eV": 0.23, "mean_seconds_for_one_hole_on_16_vCPUs,_with_the_last_two_starting_from_r²SCAN's_orbitals": {"the start in PBEsol": 408, "r²SCAN": 639, "LAK": 706, "HSE06": 3801}, "run_times": ["r²SCAN ground state, with core levels and field gradients, in VASP, 2 runs (168 atoms): 681 to 736 s each on 16 vCPUs (AMD EPYC, Intel Xeon).", "single points with a core hole in r²SCAN, then LAK, then HSE06, in VASP, 2 runs (168 atoms): 5,232 to 5,880 s each on 16 vCPUs (AMD EPYC).", "LAK ground state, with core levels and field gradients, in VASP (168 atoms): 917 s on 16 vCPUs (Intel Xeon).", "HSE06 ground state, with core levels and field gradients, in VASP (168 atoms): 2,640 s on 16 vCPUs (Intel Xeon)."]}